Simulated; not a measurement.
{"formula": "BaSi7P10", "space_group": "P1", "property": "surface energy and band edges", "of": {"face": "(0 0 1)", "terminations": ["half a plane of P, with P at 0.73 Å and Ba at 1.39 Å beneath it as cut", "half a plane of P, with Si at 0.60 Å beneath it as cut"]}, "method": {"name": "r²SCAN on a slab, with HSE06 for the band edges that are marked so", "program": "dft", "known_error": "We haven't tested such a face's values against measurement."}, "notes": ["The surface stress is rough: in our test on one face of a metal, it went from 0.8 to 1.9 N/m with the mesh and the thickness.", "The cut leaves half of one plane on each side, and a face that ends in a whole plane can have very different values.", "The cut breaks 7.2 Ba–P (3.49 to 3.76 Å) and 5.1 Si–P (2.19 to 2.30 Å) bonds per nm², for the two new faces together.", "The slab's two sides differ, so its energy and stress are their means, and any pair of numbers is in the order of the terminations.", "The slab is bare and stoichiometric. A learned potential (PET-OMat) chose its cut and starting positions, from which r²SCAN relaxed it, with its middle held. A reconstruction may have been missed."], "caution": "Some of these results are doubtful; see the notes after them.", "values": {"mean_surface_energy_J_per_m2": 0.77, "ionisation_energy_eV": null, "electron_affinity_eV": null, "mean_tensile_surface_stress_averaged_over_directions_N_per_m": 0.8, "outer_atoms_move_out_from_slab_middle_A": [{"P": -0.14}, {"P": 0.11}]}, "structure": {"cell": {"a": 6.218, "b": 8.157, "c": 8.203, "alpha": 106.8, "beta": 98.75, "gamma": 105.32}, "sites": [["Ba", "1a", -0.002, 0.0011, 0.0004], ["Si", "1a", 0.0407, 0.825, 0.4482], ["Si", "1a", 0.2354, 0.586, 0.0878], ["Si", "1a", 0.4145, 0.2986, 0.7394], ["Si", "1a", 0.4861, 0.6427, 0.5236], ["Si", "1a", 0.5692, 0.0114, 0.3634], ["Si", "1a", 0.6651, 0.3833, 0.1722], ["Si", "1a", 0.9463, 0.4645, 0.6196], ["P", "1a", 0.1008, 0.3566, 0.8182], ["P", "1a", 0.2087, 0.7265, 0.6459], ["P", "1a", 0.2784, 0.092, 0.4575], ["P", "1a", 0.3527, 0.4327, 0.2535], ["P", "1a", 0.4493, 0.8453, 0.0837], ["P", "1a", 0.5436, 0.1678, 0.9136], ["P", "1a", 0.6659, 0.554, 0.7262], ["P", "1a", 0.7554, 0.9069, 0.5576], ["P", "1a", 0.8352, 0.255, 0.3486], ["P", "1a", 0.9178, 0.6393, 0.1659]], "relaxed_in": "r²SCAN", "starting_structure": "a calculated one from the Open Quantum Materials Database", "slab": {"atoms": 108, "thickness_A": 22.8, "surface_cell": {"a": 8.16, "b": 12.44, "gamma": 74.7}}}, "ground_state": {"method": "r²SCAN", "program": "dft", "energy_above_hull_meV_per_atom": 0, "magnetic_order": "none"}, "notes_on_the_results": {"notes": ["Once relaxed, the slab seems to have an electric field inside, which tilts its levels from one face to the other. So its levels are unreliable, and aren't given as values.", "Relaxing forms new P–P bonds of 2.16 Å.", "The slab has no gap, because its faces have states of their own or charge passes between them. Moments or a larger reconstruction could open a gap and lower the energy.", "Another cut of this face, which the learned potential puts about as low or lower, wasn't calculated to the end or failed a check.", "The remaining notes are on the crystal's structure and ground state.", "At its size, the gap in r²SCAN is typically 20 to 40% too narrow, by our tests, and can be under half the real one."]}, "run_times": {"this_property": ["The learned potential PET-OMat, first guess at the structure, which DFT may not use (18 atoms): 11 s on 4 vCPUs (AMD EPYC).", "The learned potential PET-OMat, screening and relaxations of candidate slabs, 6 runs (at most 128 atoms): from 70 s (1 face) to 10 min (20 faces) on 16 vCPUs, summing to 18 min.", "r²SCAN single point, 51 runs: from 8 s (18 atoms, 54 k-points) to 6.8 min (108 atoms, 36 k-points, cell with vacuum) on 16 vCPUs (AMD EPYC), summing to 94 min.", "r²SCAN single point (18 atoms, 36 k-points): 25 s on 4 vCPUs (AMD EPYC).", "r²SCAN relaxation in a fixed cell, 8 runs (cell with vacuum): from 31 s (36 atoms, 6 k-points, 7 steps) to 3.6 min (108 atoms, 15 k-points, 7 steps) on 16 vCPUs (AMD EPYC), summing to 14 min.", "HSE06 single point with band energies (18 atoms, 45 k-points, bands at 5 k-points): 38 s on 32 vCPUs (AMD EPYC).", "r²SCAN single point with band energies, 2 runs: 8 s (18 atoms, 45 k-points, bands at 1 k-point) and 50 s (54 atoms, 15 k-points, bands at 17 k-points, cell with vacuum) on 16 vCPUs (AMD EPYC).", "r²SCAN single point with band energies (18 atoms, 36 k-points, bands at 1 k-point): 26 s on 4 vCPUs (AMD EPYC).", "HSE06 single point, 2 runs (6 k-points, cell with vacuum): 4.0 min (36 atoms) and 36 min (72 atoms) on 16 vCPUs (AMD EPYC).", "HSE06 single point (72 atoms, 8 k-points, cell with vacuum): 43 min on 32 vCPUs (AMD EPYC).", "Together these used 68 vCPU-hours.", "These runs were for 11 cuts of its faces together."]}}